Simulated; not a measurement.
{"material": "amorphous Sc₀.₅Ti₀.₅O₁.₂₇N₀.₃₂ on monolayer WS₂", "family": "amorphous insulators on monolayer channels", "design": {"channel": "WS2", "host": "Ti", "guest": "Sc", "share": 0.5, "nitrogen": 0.2}, "what": "one periodic stack of amorphous Sc₀.₅Ti₀.₅O₁.₂₇N₀.₃₂ and monolayer WS₂, with two interfaces", "formula": "Sc23Ti23W12H8N15O62S24", "method": "A stack is periodic, with one perfect trigonal prismatic sheet of 12 formula units between the two faces of a film of the insulator. The film was melted and quenched alone by the learned potential PET-MAD, with every mass set to 25 u, and four hydrogens on each face, which extra anions balance (two H₂O in an oxide). Restraints kept it within 21 Å, the anions apart, and each hydrogen on an anion near its face. That potential, with D3's dispersion, laid the sheet on the film and set the stack's height. Then r²SCAN+rVV10 relaxed its atoms for up to about eight steps at Γ, and r²SCAN at one other k-point lined up the sheet and the film's middle by the potentials at their atoms. The insulator's edges are medians over 6 cells of the glass alone, which PET-MAD quenched and r²SCAN relaxed. They are from PBE0 with 1/ε∞ of exact exchange, in one snapshot of PET-MAD's zero-point and 300 K vibrations. The sheet is cut from the 2H crystal, as r²SCAN+rVV10 relaxes that. Its edges are the free sheet's in HSE06, each moved as spin–orbit coupling moves r²SCAN's. The code is our DFT code, but for the crystal, the spin–orbit shifts and the glass's ε∞, which are VASP's.", "check_against_measurements": {"summary": "This method failed its check, against 20 barriers for holes by photoemission on MoS₂ and WS₂ of one or more layers. A change of insulator was 1.31 eV off (root mean square), where 0.5 was allowed and predicting no change gives 1.28. The values were 1.0 eV off, and the worst, one each of TiO₂ and ZnO, 2.5 eV. Three changes of channel on silica were 0.95 eV off, against 0.57. Six conduction edges by internal photoemission were from 0.4 eV too low to 1.4 eV too high. These figures are from before hydrogen was tethered to the anions in the melt. The channel's gap, which the barrier for electrons subtracts, is unchecked, as are the density, the permittivity and the bonds.", "properties": {}}, "caveats": ["The barriers rest on the dipoles of the film's faces, which the potential and the assumed amount of hydrogen set, and the standard errors leave that out. The potential feels no long-range field, and nothing keeps a film unpolarised. So a stack's barriers are for the film's middle, between faces whose own can differ by 2 eV. An insulator that is grown on a sheet may meet it quite differently, and its screening of the sheet's gap isn't included.", "A stack has a gap if r²SCAN gives it over 0.3 eV at its one k-point. The others are averaged in, and the mean is unsound if they are the majority.", "By our own rule, a cell is partly crystallised if its cations' strongest Bragg peak is over half a perfect crystal's. Glassy ones have 0.15 to 0.4 of it, and some lie between.", "The hybrid's gaps of these glasses can miss those of real films by about 2 eV either way. Silica's is 9.9 eV against a measured 8.9 (Afanas'ev and Stesmans, 2000).", "The quick quench leaves defects in some films, such as molecules of water, or silicon with under four anions."], "this_stack": {"electron_barrier_ev": 0.658, "hole_barrier_ev": 1.259, "r2scan_gap_at_one_k_point_ev": 2.126}, "mean_of_all_stacks": {"electron_barrier_ev": 0.72, "hole_barrier_ev": 1.196, "percent_with_a_gap": 100.0}, "partly_crystallised": false, "strongest_bragg_peak_of_the_cations": 0.233, "closest_pair_across_without_hydrogen": {"atoms": "S–O", "angstrom": 2.98}, "hydrogens_on_no_anion": 0, "oxygens_with_two_or_more_hydrogens": 2, "quench_ps": 14.7, "structure_from_learned_potential": {"lattice_angstrom": [[10.97, 0.0, 0.0], [-5.485, 9.5, 0.0], [0.0, 0.0, 23.418]], "sites_fractional": [["W", 0.1734, 0.6718, 0.0545], ["S", 0.8389, 0.3366, 0.988], ["S", 0.8406, 0.3386, 0.122], ["W", 0.3402, 0.0053, 0.055], ["S", 0.0071, 0.671, 0.9873], ["S", 0.0073, 0.6723, 0.1211], ["W", 0.1724, 0.1709, 0.0541], ["S", 0.8393, 0.8382, 0.9875], ["S", 0.8409, 0.8386, 0.121], ["W", 0.34, 0.5053, 0.0546], ["S", 0.006, 0.1712, 0.9873], ["S", 0.0068, 0.1715, 0.1212], ["W", 0.5071, 0.838, 0.0551], ["S", 0.1737, 0.5051, 0.9879], ["S", 0.1734, 0.5051, 0.1213], ["W", 0.5066, 0.3386, 0.0553], ["S", 0.1749, 0.0051, 0.9873], ["S", 0.1731, 0.0051, 0.121], ["W", 0.6736, 0.6723, 0.0545], ["S", 0.3403, 0.3391, 0.9884], ["S", 0.3383, 0.3382, 0.1208], ["W", 0.8406, 0.005, 0.0546], ["S", 0.5066, 0.6717, 0.988], ["S", 0.5066, 0.671, 0.1216], ["W", 0.674, 0.1722, 0.0557], ["S", 0.3416, 0.8394, 0.9884], ["S", 0.3402, 0.8386, 0.1215], ["W", 0.8416, 0.5045, 0.0545], ["S", 0.5076, 0.1734, 0.9896], ["S", 0.5066, 0.1722, 0.1221], ["W", 0.007, 0.8381, 0.054], ["S", 0.6734, 0.5045, 0.9882], ["S", 0.6762, 0.5069, 0.1202], ["W", 0.0063, 0.3378, 0.0546], ["S", 0.6731, 0.0057, 0.9888], ["S", 0.6741, 0.0049, 0.1219], ["Sc", 0.6691, 0.4945, 0.8072], ["O", 0.5822, 0.8285, 0.5517], ["O", 0.395, 0.6893, 0.7483], ["O", 0.4115, 0.5393, 0.6377], ["O", 0.9008, 0.1516, 0.7604], ["Sc", 0.1265, 0.5667, 0.5186], ["O", 0.1771, 0.3205, 0.7628], ["O", 0.7519, 0.1341, 0.6672], ["O", 0.2993, 0.9922, 0.5625], ["O", 0.5917, 0.0009, 0.7564], ["Ti", 0.4279, 0.7014, 0.5945], ["Sc", 0.4664, 0.0531, 0.5075], ["O", 0.3187, 0.5024, 0.8525], ["Sc", 0.8906, 0.8087, 0.6841], ["O", 0.3089, 0.1931, 0.698], ["Sc", 0.0526, 0.1095, 0.8], ["O", 0.902, 0.1191, 0.5579], ["O", 0.4903, 0.1316, 0.3593], ["Sc", 0.584, 0.2887, 0.2954], ["Ti", 0.9627, 0.0312, 0.3421], ["Ti", 0.4174, 0.1887, 0.6376], ["O", 0.0568, 0.7949, 0.8493], ["Ti", 0.7858, 0.5073, 0.6667], ["N", 0.8582, 0.4144, 0.7151], ["O", 0.51, 0.3702, 0.2272], ["Sc", 0.3269, 0.1568, 0.3873], ["O", 0.1122, 0.5388, 0.4377], ["N", 0.7939, 0.2523, 0.3515], ["Ti", 0.4046, 0.4486, 0.3694], ["O", 0.5952, 0.9417, 0.3234], ["O", 0.9542, 0.4198, 0.5688], ["Ti", 0.7997, 0.7342, 0.414], ["O", 0.859, 0.5207, 0.8364], ["O", 0.257, 0.1714, 0.8195], ["N", 0.5917, 0.6047, 0.4032], ["O", 0.6439, 0.1701, 0.2498], ["N", 0.9185, 0.8619, 0.5573], ["N", 0.3688, 0.3356, 0.4374], ["Sc", 0.1066, 0.8448, 0.3767], ["Ti", 0.2091, 0.9918, 0.7258], ["N", 0.2378, 0.7808, 0.3459], ["O", 0.5902, 0.2783, 0.7834], ["Ti", 0.4401, 0.1739, 0.8292], ["O", 0.9478, 0.6716, 0.6354], ["O", 0.5758, 0.0292, 0.4434], ["Ti", 0.6739, 0.2188, 0.4144], ["Sc", 0.2536, 0.3527, 0.6793], ["Ti", 0.8539, 0.4875, 0.3435], ["O", 0.5297, 0.548, 0.528], ["O", 0.8649, 0.9767, 0.6574], ["Sc", 0.6017, 0.766, 0.3435], ["Ti", 0.1525, 0.9279, 0.5017], ["Ti", 0.7599, 0.0114, 0.718], ["O", 0.1538, 0.2292, 0.6118], ["O", 0.917, 0.9716, 0.8548], ["N", 0.5929, 0.3372, 0.6596], ["O", 0.1388, 0.0327, 0.344], ["O", 0.9708, 0.1315, 0.4096], ["Sc", 0.2777, 0.3015, 0.5188], ["O", 0.906, 0.1102, 0.2865], ["Sc", 0.9215, 0.0051, 0.4822], ["Ti", 0.4885, 0.9391, 0.8302], ["O", 0.4122, 0.3154, 0.3267], ["Sc", 0.9916, 0.627, 0.7693], ["O", 0.4122, 0.2988, 0.5773], ["Sc", 0.6404, 0.21, 0.7119], ["Ti", 0.0256, 0.0271, 0.6006], ["O", 0.6056, 0.8817, 0.8574], ["O", 0.914, 0.6678, 0.3711], ["Ti", 0.7359, 0.114, 0.2948], ["O", 0.5041, 0.0794, 0.8744], ["Sc", 0.4324, 0.9227, 0.3783], ["O", 0.038, 0.9479, 0.7546], ["N", 0.8189, 0.8506, 0.3472], ["O", 0.6296, 0.1169, 0.5641], ["Sc", 0.5304, 0.71, 0.475], ["Ti", 0.0297, 0.3044, 0.588], ["O", 0.7289, 0.8323, 0.7523], ["Ti", 0.2135, 0.6134, 0.3715], ["Sc", 0.5932, 0.4508, 0.4604], ["N", 0.0799, 0.7328, 0.5323], ["O", 0.1311, 0.0943, 0.5177], ["O", 0.1801, 0.8037, 0.7152], ["O", 0.0253, 0.4922, 0.3373], ["N", 0.4901, 0.3674, 0.86], ["Sc", 0.7548, 0.3135, 0.5379], ["Sc", 0.7078, 0.9999, 0.5964], ["O", 0.4414, 0.0475, 0.6704], ["O", 0.9956, 0.8811, 0.4442], ["N", 0.0838, 0.3856, 0.6644], ["O", 0.0992, 0.522, 0.7806], ["O", 0.3153, 0.7757, 0.8447], ["N", 0.6878, 0.6352, 0.6488], ["O", 0.6806, 0.394, 0.3892], ["Ti", 0.9949, 0.3562, 0.7307], ["Sc", 0.5572, 0.6634, 0.7059], ["Ti", 0.2806, 0.6167, 0.8093], ["Ti", 0.7412, 0.8379, 0.8351], ["N", 0.2217, 0.4322, 0.3555], ["Sc", 0.9906, 0.33, 0.3973], ["Sc", 0.4046, 0.8608, 0.7027], ["O", 0.7354, 0.4811, 0.5744], ["O", 0.7058, 0.6685, 0.851], ["O", 0.7353, 0.8476, 0.4578], ["Ti", 0.5691, 0.4936, 0.5988], ["O", 0.4257, 0.7269, 0.4011], ["O", 0.4826, 0.4822, 0.7564], ["O", 0.8374, 0.2984, 0.4614], ["N", 0.2812, 0.9702, 0.4427], ["O", 0.3085, 0.751, 0.6273], ["O", 0.4846, 0.5955, 0.2934], ["O", 0.8213, 0.6292, 0.7379], ["O", 0.5792, 0.2595, 0.4851], ["O", 0.7679, 0.4651, 0.2795], ["Ti", 0.8902, 0.6809, 0.5495], ["O", 0.1522, 0.3855, 0.5287], ["O", 0.7945, 0.6133, 0.4788], ["Ti", 0.3496, 0.3806, 0.8108], ["O", 0.3593, 0.0095, 0.7806], ["O", 0.3388, 0.654, 0.526], ["Sc", 0.162, 0.8146, 0.6177], ["O", 0.5667, 0.8399, 0.6616], ["N", 0.1113, 0.9607, 0.6502], ["H", 0.5827, 0.4252, 0.1991], ["H", 0.4146, 0.5945, 0.2683], ["H", 0.4897, 0.4363, 0.2468], ["H", 0.1932, 0.3968, 0.3144], ["H", 0.8922, 0.5826, 0.8692], ["H", 0.0114, 0.8506, 0.8568], ["H", 0.475, 0.3869, 0.9012], ["H", 0.1229, 0.8141, 0.88]]}, "structure_after_r2scan": {"lattice_angstrom": [[10.97, 0.0, 0.0], [-5.485, 9.5, 0.0], [0.0, 0.0, 23.418]], "sites_fractional": [["W", 0.1635, 0.6968, 0.0521], ["S", 0.8294, 0.3623, 0.9849], ["S", 0.8304, 0.3631, 0.1194], ["W", 0.3299, 0.03, 0.0525], ["S", 0.9967, 0.6962, 0.9849], ["S", 0.9969, 0.6968, 0.119], ["W", 0.1628, 0.1962, 0.0521], ["S", 0.8288, 0.8627, 0.9849], ["S", 0.8301, 0.8636, 0.1191], ["W", 0.3297, 0.5301, 0.0521], ["S", 0.9966, 0.1964, 0.9848], ["S", 0.9964, 0.1965, 0.1191], ["W", 0.4969, 0.8634, 0.0521], ["S", 0.1633, 0.5302, 0.9848], ["S", 0.163, 0.5299, 0.1191], ["W", 0.4961, 0.3631, 0.0529], ["S", 0.1636, 0.0298, 0.9849], ["S", 0.1623, 0.0293, 0.1191], ["W", 0.6632, 0.6973, 0.0521], ["S", 0.3295, 0.3631, 0.9856], ["S", 0.3287, 0.3632, 0.1193], ["W", 0.8299, 0.0299, 0.052], ["S", 0.4962, 0.6964, 0.9849], ["S", 0.4964, 0.6966, 0.1192], ["W", 0.6633, 0.1965, 0.0526], ["S", 0.3302, 0.8639, 0.9853], ["S", 0.3302, 0.8631, 0.1193], ["W", 0.831, 0.5295, 0.052], ["S", 0.4964, 0.1974, 0.9863], ["S", 0.4967, 0.1962, 0.1198], ["W", 0.9961, 0.8628, 0.0518], ["S", 0.6633, 0.5298, 0.9856], ["S", 0.6655, 0.5316, 0.1183], ["W", 0.9966, 0.3631, 0.0519], ["S", 0.6635, 0.0305, 0.9853], ["S", 0.6636, 0.0297, 0.1194], ["Sc", 0.6733, 0.4865, 0.808], ["O", 0.5751, 0.8297, 0.5507], ["O", 0.4017, 0.6894, 0.7526], ["O", 0.4154, 0.5342, 0.6397], ["O", 0.908, 0.1473, 0.7615], ["Sc", 0.1283, 0.5564, 0.5195], ["O", 0.1859, 0.3143, 0.7632], ["O", 0.7564, 0.1263, 0.6687], ["O", 0.3044, 0.987, 0.5634], ["O", 0.5969, 0.9952, 0.7573], ["Ti", 0.4297, 0.6957, 0.5959], ["Sc", 0.4725, 0.0449, 0.5093], ["O", 0.322, 0.4944, 0.8542], ["Sc", 0.8917, 0.7995, 0.6852], ["O", 0.3161, 0.1868, 0.6975], ["Sc", 0.0588, 0.1044, 0.8012], ["O", 0.902, 0.1079, 0.5591], ["O", 0.4917, 0.1262, 0.3596], ["Sc", 0.5825, 0.2829, 0.2952], ["Ti", 0.9635, 0.0281, 0.3418], ["Ti", 0.4251, 0.1827, 0.6373], ["O", 0.0651, 0.7757, 0.8421], ["Ti", 0.7906, 0.501, 0.6679], ["N", 0.8604, 0.4038, 0.7155], ["O", 0.5171, 0.3806, 0.2288], ["Sc", 0.3275, 0.1501, 0.3879], ["O", 0.113, 0.531, 0.4387], ["N", 0.7921, 0.2437, 0.3523], ["Ti", 0.4045, 0.4413, 0.3706], ["O", 0.5948, 0.9351, 0.3234], ["O", 0.9551, 0.4113, 0.5703], ["Ti", 0.7976, 0.726, 0.4152], ["O", 0.8585, 0.5012, 0.8361], ["O", 0.2631, 0.1638, 0.8199], ["N", 0.5937, 0.6, 0.4042], ["O", 0.6429, 0.1649, 0.2496], ["N", 0.9157, 0.8516, 0.56], ["N", 0.3691, 0.329, 0.4388], ["Sc", 0.1026, 0.8374, 0.3763], ["Ti", 0.213, 0.9865, 0.7255], ["N", 0.2367, 0.7742, 0.3469], ["O", 0.5895, 0.2712, 0.7828], ["Ti", 0.4452, 0.1679, 0.8308], ["O", 0.9501, 0.6646, 0.6354], ["O", 0.5776, 0.0234, 0.4436], ["Ti", 0.6726, 0.2129, 0.4145], ["Sc", 0.258, 0.3438, 0.6792], ["Ti", 0.8529, 0.4808, 0.3441], ["O", 0.539, 0.548, 0.5295], ["O", 0.8683, 0.969, 0.6593], ["Sc", 0.6014, 0.7599, 0.3426], ["Ti", 0.1597, 0.922, 0.5014], ["Ti", 0.767, 0.0058, 0.7196], ["O", 0.1551, 0.221, 0.6114], ["O", 0.9216, 0.9642, 0.8545], ["N", 0.5995, 0.3299, 0.6598], ["O", 0.1382, 0.0266, 0.3451], ["O", 0.9718, 0.1256, 0.4102], ["Sc", 0.2758, 0.2917, 0.521], ["O", 0.9058, 0.1053, 0.2859], ["Sc", 0.9247, 0.9985, 0.4821], ["Ti", 0.4914, 0.9315, 0.8308], ["O", 0.4116, 0.3084, 0.3279], ["Sc", 0.9972, 0.6197, 0.7714], ["O", 0.4147, 0.2974, 0.5797], ["Sc", 0.6444, 0.2008, 0.7133], ["Ti", 0.0266, 0.0181, 0.6015], ["O", 0.6069, 0.8702, 0.8573], ["O", 0.9113, 0.6605, 0.3715], ["Ti", 0.7349, 0.108, 0.2945], ["O", 0.5114, 0.0734, 0.8751], ["Sc", 0.4324, 0.916, 0.3786], ["O", 0.0435, 0.9447, 0.7547], ["N", 0.8204, 0.8483, 0.3501], ["O", 0.6344, 0.1162, 0.5664], ["Sc", 0.531, 0.705, 0.4756], ["Ti", 0.0279, 0.2937, 0.5892], ["O", 0.733, 0.8247, 0.7534], ["Ti", 0.2108, 0.6054, 0.3715], ["Sc", 0.5947, 0.4442, 0.4615], ["N", 0.0845, 0.7267, 0.5325], ["O", 0.1316, 0.0841, 0.519], ["O", 0.1844, 0.7979, 0.7161], ["O", 0.0249, 0.484, 0.3385], ["N", 0.4962, 0.3602, 0.8614], ["Sc", 0.7571, 0.3113, 0.5381], ["Sc", 0.7077, 0.9934, 0.5979], ["O", 0.4461, 0.041, 0.6717], ["O", 0.9995, 0.873, 0.4467], ["N", 0.0871, 0.3759, 0.6653], ["O", 0.1057, 0.5159, 0.781], ["O", 0.3152, 0.7692, 0.848], ["N", 0.6901, 0.627, 0.6524], ["O", 0.6799, 0.3883, 0.3891], ["Ti", 0.9989, 0.35, 0.7318], ["Sc", 0.5588, 0.6576, 0.7078], ["Ti", 0.2847, 0.6115, 0.8123], ["Ti", 0.7455, 0.8297, 0.836], ["N", 0.2235, 0.4269, 0.355], ["Sc", 0.9889, 0.3227, 0.3985], ["Sc", 0.4071, 0.8544, 0.7043], ["O", 0.7391, 0.4789, 0.5752], ["O", 0.7128, 0.661, 0.8518], ["O", 0.7378, 0.8381, 0.4616], ["Ti", 0.5737, 0.4896, 0.5995], ["O", 0.427, 0.7202, 0.401], ["O", 0.4886, 0.4772, 0.7581], ["O", 0.8377, 0.2946, 0.4615], ["N", 0.2861, 0.9643, 0.4428], ["O", 0.3096, 0.7426, 0.6292], ["O", 0.4869, 0.5868, 0.2929], ["O", 0.829, 0.6208, 0.7395], ["O", 0.5789, 0.2525, 0.4861], ["O", 0.7689, 0.4587, 0.2795], ["Ti", 0.8944, 0.6757, 0.5489], ["O", 0.1471, 0.3717, 0.5284], ["O", 0.7966, 0.6047, 0.4786], ["Ti", 0.3548, 0.3748, 0.8121], ["O", 0.3639, 0.9997, 0.7828], ["O", 0.3387, 0.6382, 0.5277], ["Sc", 0.1635, 0.8056, 0.6181], ["O", 0.5689, 0.8322, 0.6622], ["N", 0.1144, 0.9529, 0.6509], ["H", 0.5997, 0.4413, 0.2062], ["H", 0.4107, 0.5821, 0.2706], ["H", 0.4974, 0.4458, 0.2503], ["H", 0.1901, 0.3844, 0.3152], ["H", 0.8883, 0.5367, 0.8743], ["H", 0.0256, 0.836, 0.8506], ["H", 0.4876, 0.3912, 0.9014], ["H", 0.1583, 0.8146, 0.8586]]}, "definitions": "The barrier for holes is the channel's valence edge less the insulator's, and that for electrons is the insulator's conduction edge less the channel's. By our own rule, the glass's valence edge passes over one filled level for every 20 anions, which in oxides usually puts it 0.2 to 0.7 eV under the highest, and with nitrogen can put it further. Its conduction edge passes over up to as many empty levels that are spread over fewer than ten atoms.", "run_times": ["r²SCAN and HSE06 on the channel in our DFT code, 2 runs (3 to 12 atoms): 22 to 28 s each on 16 vCPUs (AMD EPYC, Intel Xeon).", "melt, quench and vibrations of the glass with PET-MAD, 6 runs (109 atoms): 969 to 2,517 s each on 4 vCPUs (AMD EPYC, Intel Xeon).", "r²SCAN relaxation of the glass in our DFT code, 6 runs (109 atoms): 212 to 484 s each on 16 vCPUs (AMD EPYC).", "levels of the glass in our DFT code, once with HSE06 and twice with dielectric-dependent PBE0, 6 runs (109 atoms): 294 to 658 s each on 16 vCPUs (AMD EPYC, Intel Xeon).", "melt and quench of the film with PET-MAD, 16 runs (131 atoms): 797 to 1,098 s each on 4 vCPUs (Intel Xeon).", "relaxation of the sheet on the film with PET-MAD and D3, 16 runs (167 atoms): 340 to 648 s each on 4 vCPUs (AMD EPYC, Intel Xeon).", "r²SCAN+rVV10 relaxation of the stack in our DFT code, 16 runs (167 atoms): 54 to 185 s each on 16 vCPUs (AMD EPYC, Intel Xeon)."]}